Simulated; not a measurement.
{"formula": "CeAgNSe", "space_group": "P4/nmm", "property": "refractive index and optical absorption", "method": {"name": "r²SCAN by independent particles, moved to HSE06's gap, without excitons, local fields, phonons or spin–orbit coupling", "program": "dft", "known_error": "In our tests on 54 crystals with direct gaps over 1.2 eV, it missed the refractive index measured below the gap by 3% on average, while Abbe numbers were about a quarter too high, and absorption near the edge was often only half the measured."}, "notes": ["r²SCAN misplaces the f levels of Ce, so the transitions from or to them are unreliable.", "The onsets share the error of HSE06's gap. In our three tests on gaps that end in an empty f level, HSE06 without spin–orbit coupling lay 0 to 1.1 eV above the measured optical gap.", "The remaining notes are on the crystal's structure and ground state.", "r²SCAN puts Cu's and Ag's filled d levels too high, so such a compound's gap is typically 0.6 to 1.1 eV too narrow, and can close."], "caution": "Some of these results are doubtful; see the notes after them.", "values": {"refractive_index_at_long_wavelengths": 3.27, "electronic_permittivity": 10.7, "refractive_index_at_589_nm": 4.28, "refractive_index_at_589_nm_by_polarisation": {"across c": 4.16, "along c": 4.5}, "birefringence_at_long_wavelengths": 0.017, "birefringence_at_589_nm": 0.34, "abbe_number": null, "onset_of_direct_absorption_at_1_per_μm_eV": 1.65, "onset_above_band_gap_eV": 0.07, "onset_of_direct_absorption_at_10_per_μm_eV": 2.04, "direct_absorption_at_589_nm_per_μm": 12, "efficiency_of_an_ideal_solar_cell_0.5_μm_thick_by_direct_absorption_percent": 28.3}, "structure": {"origin_choice": 2, "cell": {"a": 4.007, "c": 9.441}, "sites": [["Ag", "2a", 0.75, 0.25, 0], ["Ce", "2c", 0.25, 0.25, 0.382], ["N", "2b", 0.75, 0.25, 0.5], ["Se", "2c", 0.25, 0.25, 0.7973]], "relaxed_in": "r²SCAN", "starting_structure": "a calculated one, made by putting other elements into a structure from the Materials Project or the Crystallography Open Database and relaxing it with the learned potential PET-OMat"}, "ground_state": {"method": "r²SCAN", "program": "dft", "energy_above_hull_meV_per_atom": 36, "magnetic_order": "none"}, "notes_on_the_results": {"notes": ["Every transition is moved up by 0.76 eV, which makes the least direct gap 1.62 eV, as in HSE06. The band gap in HSE06 is 1.58 eV, and without phonons nothing is absorbed between the two.", "The transition across r²SCAN's least direct gap, at Γ, is weak: its Kane energy 2|p|²/m is 0.30 eV, as a mean over polarisations (0.45 across c and 0.00 along c). That is summed over the 2 transitions within about 0.03 eV of the lowest. The first transition at that point whose mean Kane energy is 1 eV or more lies 0.06 eV higher.", "Some polarisation reaches 1 per μm at 1.64 eV, and at 1.89 eV all of them do, a spread of 0.25 eV. By axis, it is first reached at 1.64 eV across c and 1.89 eV along c.", "Up to 9 eV, the mean ε₂, smoothed by 0.1 eV, has 5 peaks, of which the lowest in energy and the most prominent are 16 at 2.7 eV, 7.4 at 4.7 eV, 8.7 at 6.2 eV and 7.3 at 6.9 eV.", "Light of 589 nm lies above the direct gap, so the index there is the real part of a complex one, which we haven't tested and which can change fast with the wavelength. The mean index doesn't rise from 656 nm to 486, where it is 4.05 and 3.97, so it has no Abbe number.", "Sunlight (AM1.5G) offers 26.2 mA/cm² above the band gap of 1.58 eV, of which a film 500 nm thick on a mirror, with no reflection at its front, absorbs 24.1. With only the radiative loss of a perfect absorber with that gap, a film's efficiency would be 28.3%.", "Spin–orbit coupling, which is left out, narrows the least direct gap by 0.22 eV, and may move the onsets by as much."]}, "run_times": {"this_property": ["HSE06 single point with band energies (8 atoms, 147 k-points, bands at 7 k-points): 2.6 min on 16 vCPUs (Intel Xeon).", "r²SCAN single point with independent-particle optics (8 atoms, 216 k-points, 107 bands, k·p interpolation between the k-points): 41 s on 4 vCPUs (AMD EPYC).", "r²SCAN single point with independent-particle optics (8 atoms, 216 k-points, 1 k-point for the optics, 36 empty bands): 15 s on 4 vCPUs (AMD EPYC).", "Together these used 45 vCPU-minutes."]}}